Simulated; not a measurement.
{"formula": "Zn2CoO4", "space_group": "P4_122", "property": "piezoelectric response", "method": {"name": "r²SCAN+U (U = 2.3 eV on Co), from the Berry phases and stresses of strained cells, the Born charges and the vibrations at Γ, at 0 K, with those charges from Berry phases, and with the electronic permittivity in HSE06, in its magnetic order", "program": "dft", "known_error": "In our tests of r²SCAN on three crystals like wurtzite, d₃₃ was 2 to 20% from the measured one, and a soft crystal's coefficients, or those whose electrons' and atoms' parts largely cancel, can be much further off; none of those tests was on a magnet."}, "notes": ["Perturbation theory here doesn't take r²SCAN with spin, so the electronic permittivity, on which k² and g rest in part, is HSE06's. In our tests HSE06's electronic permittivity was 5% below the measured one in MnO, and 7 to 25% below PBEsol+U's in four oxides.", "The coefficients are the independent ones of one domain, in Voigt's notation, with x along a and y in the plane of a and b. e is for a held strain, and d for a free crystal. Both change sign in the inverted crystal.", "The remaining notes are on the crystal's structure and ground state.", "In our tests on oxides, the gap in r²SCAN with a U missed measured ones by 0.5 eV on average, and was about as often too wide as too narrow.", "r²SCAN+U can choose the wrong magnetic order, or give one to a crystal that really has none."], "caution": "Some of these results are doubtful; see the notes after them.", "structure": {"cell": {"a": 5.862, "c": 8.211}, "sites": [["Zn", "4a", 0, 0.25, 0], ["Zn", "4c", 0.2505, 0.2505, 0.375], ["Co", "4b", 0.5, 0.2574, 0], ["O", "8d", 0.033, 0.2735, 0.7498], ["O", "8d", 0.2718, 0.4824, 0.9813]], "relaxed_in": "r²SCAN+U (U = 2.3 eV on Co)", "starting_structure": "a calculated one from the Alexandria database"}, "values": {"largest_longitudinal_e_C_per_m2": 0.0, "largest_longitudinal_d_pC_per_N": 0.0, "largest_shear_d_pC_per_N": 0.3, "size_of_hydrostatic_d_pC_per_N": 0.0, "largest_longitudinal_g_mV_m_per_N": 0.0, "largest_thickness_coupling_k2_percent": 0.0, "largest_shear_thickness_coupling_k2_percent": 0.0, "largest_clamped_film_e31f_C_per_m2": 0.03, "largest_harvesting_figure_GPa": 0.01, "e_C_per_m2": {"e14": 0.03}, "d_pC_per_N": {"d14": 0.3}, "elastic_constants_GPa": {"C11": 298, "C12": 115, "C13": 152, "C33": 239, "C44": 83.7, "C66": 52.4}}, "ground_state": {"method": "r²SCAN+U", "program": "dft", "energy_above_hull_meV_per_atom": 79, "magnetic_order": "antiferromagnetic"}, "notes_on_the_results": {"notes": ["Its symmetry allows a shear response alone, and no longitudinal one. Of e₁₄, +0.02 comes from the electrons with the atoms held, and +0.01 from the atoms' shifts.", "A plate's most nearly longitudinal thickness vibration has a coupling k² of under 0.1%, however the plate is cut. A shear thickness vibration's k² is under 0.1% in any cut.", "In a film that its substrate holds in the plane, the transverse coefficient e₃₁,f, which is the charge on its faces for a stretch in the plane, is up to 0.03 C/m² in size, with the film's normal along (x, y, z) = (0.36, 0.92, 0.11). The harvesting figure e₃₁,f²/ε is under 0.1 GPa.", "The largest shear coefficient of any cut is 0.3 pC/N in size, with the field along any direction normal to c, and the shear in the plane normal to the field. The crystal isn't polar, so an equal pressure on all sides gives no polarisation.", "No total e here reaches 0.1 C/m², and two programs' values can differ by 0.02 C/m², so e and the figures that follow from it are rough.", "For comparison, the crystal was relaxed again and calculated wholly in PBEsol, with a U of 3.32 eV on Co. Its volume there is 0.6% smaller. Its gap on the k-mesh is then 0.51 eV. That gives a largest longitudinal e of 0.00 C/m² and d of 0.0 pC/N. That relaxation, and any run in PBEsol with phonons or Berry phases, count in this record's times, but not in its values."]}, "run_times": {"this_property": ["r²SCAN+U finite-difference Γ-point phonons with their ground state (28 atoms, 96 k-points, spin-polarised): 55 min on 16 vCPUs (Intel Xeon).", "r²SCAN+U single point with Berry-phase polarisation, 27 runs (28 atoms, spin-polarised): from 99 s (144 k-points) to 6.7 min (245 k-points) on 16 vCPUs (Intel Xeon), summing to 1.7 h.", "HSE06 single point (28 atoms, 36 k-points, spin-polarised): 22 min on 16 vCPUs (Intel Xeon).", "HSE06 DFPT permittivity and Born charges with their ground state (28 atoms, 36 k-points, further k-points of its own for the field's response, spin-polarised): 13 min on 32 vCPUs (Intel Xeon).", "PBEsol+U single point, 2 runs (28 atoms, 36 k-points, spin-polarised): 34 to 44 s each on 4 vCPUs (AMD EPYC).", "PBEsol+U single point, 2 runs (28 atoms, spin-polarised): 28 s (150 k-points) and 49 s (256 k-points) on 16 vCPUs (AMD EPYC).", "PBEsol+U search for the lowest filling of the orbitals (28 atoms, 8 k-points, spin-polarised, light settings): 1.8 min on 4 vCPUs (AMD EPYC).", "PBEsol+U relaxation (28 atoms, 64 k-points, spin-polarised, 5 steps): 40 s on 16 vCPUs (AMD EPYC).", "PBEsol+U single point with band energies, 2 runs (28 atoms, 150 k-points, spin-polarised): 29 s (bands at 11 k-points) and 52 s (bands at 108 k-points) on 16 vCPUs (AMD EPYC).", "PBEsol+U DFPT Γ-point phonons, permittivity and Born charges with their ground state (28 atoms, 150 k-points, further k-points of its own for the field's response, spin-polarised): 37 min on 16 vCPUs (Intel Xeon).", "PBEsol+U single point with Berry-phase polarisation, 5 runs (28 atoms, 384 k-points, spin-polarised): 89 s to 3.3 min each on 16 vCPUs (Intel Xeon), summing to 13 min.", "Together these used 69 vCPU-hours."]}}